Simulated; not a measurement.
{"formula": "ZrVFe", "space_group": "Imma", "property": "electric field gradients and quadrupole couplings", "method": {"name": "r²SCAN", "program": "dft", "known_error": "In our tests on 74 crystals, none a known magnet or with a U, 83 quadrupole couplings lay typically 10% from the measured ones, but small ones can be far off, and in four salts with nearly degenerate d orbitals Fe's Mössbauer splittings were mostly 1.6 to 3 times too large."}, "notes": ["The gradients are for atoms at rest. Vzz is the tensor's principal value of largest size. A coupling is the size of eQVzz/h, for the isotope's tabulated quadrupole moment Q (Stone, IAEA, INDC(NDS)-0833, 2021).", "The gradients are those of the magnetic state, whose order, uneven filling of the orbitals or slight distortion can give a site a gradient or an asymmetry that the structure's symmetry forbids. Where it makes a site's atoms differ, the largest is given. An NQR line leaves out the hyperfine field of that order, which would split it.", "The remaining notes are on the crystal's structure and ground state.", "r²SCAN can give a metal moments that are too large, or that the real one lacks, and can choose the wrong order."], "caution": "Some of these results are doubtful; see the notes after them.", "structure": {"cell": {"a": 5.201, "b": 5.107, "c": 7.137}, "sites": [["Zr", "4e", 0, 0.25, 0.6272], ["V", "4c", 0.25, 0.25, 0.25], ["Fe", "4a", 0, 0, 0]], "relaxed_in": "r²SCAN", "starting_structure": "a calculated one from the Alexandria database"}, "values": {"sites": {"Zr": {"Vzz_1e21_V_per_m2": 1.93, "asymmetry": 0.41, "isotope": "91Zr", "quadrupole_coupling_size_MHz": 8.19, "highest_NQR_line_MHz": 2.38}, "V": {"Vzz_1e21_V_per_m2": -1.55, "asymmetry": 0.05, "Vzz_axis": "at 30° to its shortest bond (to Fe)", "isotope": "51V", "quadrupole_coupling_size_MHz": 1.95, "highest_NQR_line_MHz": 0.419}, "Fe": {"Vzz_1e21_V_per_m2": -1.22, "asymmetry": 0.3}}}, "ground_state": {"method": "r²SCAN", "program": "dft", "energy_above_hull_meV_per_atom": 0, "magnetic_order": "ferrimagnetic", "kind_of_order_is_decided_in_this_method": false}, "notes_on_the_results": {"notes": ["Among the atoms of V, Vzz lies along 2 different directions.", "By Löwdin's projections, V's d orbitals hold 3.95 electrons, and dxy + dx²−y² − (dxz + dyz)/2 − dz² is +0.05, with z along the axis of Vzz. These counts move charge from anions to cations, so they compare only between sites with like neighbours, and to about 0.03 electron. A positive imbalance makes Vzz more positive, but uneven p orbitals, which aren't counted, often outweigh it.", "At Zr and Fe, a coarser mesh of k-points may change the gradient by up to a quarter, or by 0.04 × 10²¹ V/m² where it is small.", "The remaining notes are on the crystal's structure and ground state.", "The magnetic order is undecided, since the lowest states are too close to rank with confidence."]}, "run_times": {"this_property": ["r²SCAN single point with electric field gradients, 2 runs (6 atoms, spin-polarised): 51 s (2,000 k-points) and 68 s (16×16×16 k-mesh) on 16 vCPUs (AMD EPYC).", "r²SCAN single point (6 atoms, 10×10×10 k-mesh, spin-polarised): 84 s on 4 vCPUs (AMD EPYC).", "Together these used 37 vCPU-minutes."]}}